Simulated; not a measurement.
{"formula": "AgNiF3", "space_group": "Pnma", "property": "altermagnetism and spin splitting", "method": {"name": "r²SCAN+U (U = 2.4 eV on Ni)", "program": "dft", "known_error": "Its classing of a given order agreed with a second analysis for all 137 antiferromagnets in our tests, and r²SCAN overstated the largest splitting by 40% in the one metal that we set against photoemission (Yang et al., arXiv:2405.12575)."}, "notes": ["In the calculated order, spins are opposed in all of the Ni–Ni pairs at 3.93 Å and in none at 5.56 Å. The real crystal's pattern can be another.", "The remaining notes are on the crystal's structure and ground state.", "In our tests on five chlorides and bromides, the gap in r²SCAN with a U was up to 1.5 eV too narrow. We have tested no fluoride, whose gap may be several eV too narrow.", "r²SCAN+U can choose the wrong magnetic order, or give one to a crystal that really has none."], "structure": {"cell": {"a": 5.564, "b": 7.849, "c": 5.566}, "sites": [["Ag", "4c", 0.0311, 0.25, 0.4935], ["Ni", "4a", 0, 0, 0], ["F", "4c", 0.4879, 0.25, 0.5759], ["F", "8d", 0.214, 0.5391, 0.7138]], "relaxed_in": "r²SCAN+U (U = 2.4 eV on Ni)", "starting_structure": "a calculated one from the Alexandria database"}, "values": {"is_altermagnet": true, "largest_spin_moment_within_a_sphere_μB": 1.74, "wave_type": "d", "mean_splitting_in_the_top_1_eV_of_filled_states_eV": 0.003, "mean_splitting_in_the_bottom_1_eV_of_empty_states_eV": 0.005, "largest_splitting_in_those_filled_states_eV": 0.027, "is_clearly_below_other_sorts_of_order": true, "best_other_order_less_best_altermagnet_meV_per_magnetic_atom": 8.2}, "ground_state": {"method": "r²SCAN+U", "program": "dft", "energy_above_hull_meV_per_atom": 0, "magnetic_order": "antiferromagnetic"}, "notes_on_the_results": {"notes": ["It is an altermagnet, of d-wave type. No translation or inversion takes one spin's atoms to the other's, but a twofold screw rotation does. So the two spins' bands are split, with a sign that changes across two surfaces through Γ. Of the orders that were searched, the best that isn't an altermagnet lies 8.2 meV per Ni higher. That compares the best order of each sort on the structure and k-points of the search's rougher runs, and so leaves out what each gains by relaxing. An order that alternates from cell to cell is no altermagnet. For each of the 7 distinct ways to double the cell, the one that is most like this order was also run, with no atom moved from this order's own relaxed structure. The lowest of those, which alternates across the (010) planes, lies 8.2 meV per Ni higher. The energy that is given for the best other order counts the lowest of the doubled cells too.", "The splittings leave out spin–orbit coupling, and are between each band and the same band of the other spin at its k-point. A mean splitting is over a mesh of 1,009 k-points that is skewed to keep off the planes where symmetry allows no splitting. The largest splitting found in the top 1 eV of the filled states is 0.027 eV, between −0.32 and −0.29 eV from the valence top, at a point near k = (0.26, 0.26, 0.21). Bands are paired in order of energy, which understates a splitting where they cross. Here k is in the reciprocal axes of the conventional cell."]}, "run_times": {"this_property": ["r²SCAN+U single point with band energies, 2 runs (20 atoms, 150 k-points, bands at 252 k-points, spin-polarised): 37 to 47 s each on 16 vCPUs.", "r²SCAN+U single point, 8 runs (spin-polarised): from 22 s (20 atoms, 128 k-points) to 73 s (40 atoms, 64 k-points) on 16 vCPUs (AMD EPYC), summing to 7.0 min.", "Together these used 2.2 vCPU-hours."]}}